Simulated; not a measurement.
{"formula": "IrF3", "space_group": "R-3c", "property": "doping limits", "method": {"name": "r²SCAN supercells of the charged native defects, at one k-point, corrected for their size, and set against HSE06's band edges", "program": "VASP 6.6.1, with our DFT code for the band edges and the permittivity, and pydefect 0.10.1 for the correction", "known_error": "Where two crystals' limits differed by 0.75 eV or more, the one with the lower value had reached the higher measured carrier density in 26 of 26 p-type pairs, mostly against three oxides, and 36 of 47 n-type ones, and in wide gaps the limits can be too hopeful by 0.7 eV or more."}, "notes": ["The limits are from vacancies of Ir and F; interstitial Ir and F; the antisites F on Ir and Ir on F. Net charges are in brackets, with any spin. With its electrons paired, each is taken at its usual charges, or, if it has none, at growing charges of both signs, up to one that is too great for it, and beyond 4 only as far as its ions' full charges lead. Unpaired electrons are tried where one of those states has a level for them. A listed state needn't be the defect's stable one anywhere in the gap, and at a high charge may include carriers that the host traps beside it. The supercell has 64 atoms, and its images lie 9.9 Å apart. There, at one mean-value k-point, away from Γ, VASP relaxed 42 defect structures with PBEsol, and then, with r²SCAN, each defect's best at each charge that it held. A relaxation stops, often at its first step in the second functional, once it is predicted to gain under 4 meV more in the first or 8 meV in the second, and that gain is counted. One that runs out of steps may have up to 50 meV left. The size correction (after Kumagai and Oba) uses a static permittivity of 5.6 to 6.2 by axis.", "A limit is the Fermi level at which the first of these native defects costs nothing, and says nothing of whether a dopant dissolves or is shallow. The growth may be as rich in F as the element is at 0 K, and isn't limited by the hot gas.", "The remaining notes are on the crystal's structure and ground state.", "In our tests on compounds of Rh, Ir, Pd, Pt or Au with oxygen or a halogen, the gap in r²SCAN was typically 30 to 50% narrower than HSE06's, which may itself be too wide."], "values": {"host_band_gap_eV": 3.23, "p_type_limit_above_valence_band_eV": null, "n_type_limit_below_conduction_band_eV": 0.64, "growth_for_these_limits": "the best for each doping"}, "structure": {"cell": {"a": 4.94, "c": 13.723}, "sites": [["Ir", "6b", 0, 0, 0], ["F", "18e", 0.3301, 0, 0.25]], "relaxed_in": "r²SCAN", "starting_structure": "a measured one from the Crystallography Open Database"}, "ground_state": {"method": "r²SCAN", "program": "our DFT code", "energy_above_hull_meV_per_atom": 0, "magnetic_order": "none"}, "notes_on_the_results": {"notes": ["Aligned by the mean electrostatic potential, HSE06's valence-band top lies 1.04 eV below r²SCAN's, and its conduction-band bottom 0.59 eV above r²SCAN's, whose gap is 1.59 eV with the supercell's settings. These values leave out spin–orbit coupling, which narrows the ground state's gap by 0.08 eV. In compounds of Ir, HSE06's gap may err either way, and the limits with it, which we haven't checked. The chemical potentials are bounded by the crystal's competing phases, calculated in our DFT code with r²SCAN at 0 K. Any lower form of its own formula is ignored.", "p-type limit: not settled, since the atoms didn't settle around interstitial F (+), which might pin first. The structures that did settle put it at −4.36 eV or more, counted from the valence-band top into the gap. Only with the Fermi level at that value would Ir on F (+, spin 3/2) cost nothing. This is with chemical potentials, counted from the elements at 0 K, of −0.84 eV for Ir and −1.77 eV for F, in equilibrium with solid IrF₄ from the Materials Project and solid IrF₆ from the Materials Project.", "In that growth, with the Fermi level at the valence-band top, the formation energies, in the order in which the donors would pin it, are 4.36 eV for Ir on F (+, spin 3/2) and 5.72 eV for interstitial Ir (+, spin 1). Ir on F (+, spin 3/2) has 2 F at 2.31 Å and 2 Ir at 2.32 Å, where F had 2 Ir at 2.01 Å, and lies 0.6 Å off the site.", "n-type limit: 0.64 eV, counted from the conduction-band bottom into the gap. With the Fermi level there, the Ir vacancy (3−) costs nothing. This is in the growth that favours n-type doping most, with chemical potentials, counted from the elements at 0 K, of 0.00 eV for Ir and −2.05 eV for F, in equilibrium with elemental Ir.", "In that growth, with the Fermi level at the conduction-band bottom, the formation energies, in the order in which the acceptors would pin it, are −1.91 eV for the Ir vacancy (3−), −1.10 eV for the Ir vacancy (2−, spin 1/2), 0.30 eV for the F vacancy (−), 1.49 eV for F on Ir (3−, spin 1/2), 2.18 eV for F on Ir (2−, spin 1), 1.14 eV for interstitial F (−), 4.02 eV for Ir on F (2−), 3.41 eV for F on Ir (−, spin 3/2) and 3.91 eV for Ir on F (−, spin 1/2). Where a defect costs more at a greater charge, by these energies it never takes that charge with the Fermi level in the gap. For F on Ir (4−) there is only a rough estimate from PBEsol, by which it would pin the Fermi level later. Around the Ir vacancy (3−), its 6 nearest F (at first 2.01 Å away) move about 0.15 Å outwards.", "The F vacancy (+), interstitial Ir (3+), interstitial Ir (2+), F on Ir (2+), F on Ir (+) and Ir on F (2+) are left out, since each doesn't hold that charge here, and takes electrons from the valence band or from distant atoms. Ir on F (4−) and Ir on F (3−) are left out, since each doesn't hold that charge here, and gives electrons to the conduction band or to distant atoms. Whether a defect holds a charge was tested only in PBEsol or r²SCAN, so a state that is left out might be held with the Fermi level between r²SCAN's band edge and HSE06's. One of the runs for F on Ir (4−) gave no usable energy, so a cheaper form may have been missed."]}, "run_times": {"this_property": ["Our DFT code, r²SCAN single point (8 atoms, 100 k-points): 5 s on 4 vCPUs (AMD EPYC).", "Our DFT code, HSE06 single point with band energies (8 atoms, 100 k-points, bands at 1 k-point): 19 s on 16 vCPUs (AMD EPYC).", "Our DFT code, r²SCAN single point with band energies (8 atoms, 6×6×6 k-mesh, bands at 4 k-points): 7 s on 4 vCPUs (AMD EPYC).", "Our DFT code, r²SCAN DFPT Γ-point phonons, permittivity and Born charges with their ground state (8 atoms, 196 k-points, further k-points of its own for the field's response): 24 s on 16 vCPUs (Intel Xeon).", "pydefect, finite-size charge corrections, 57 runs: 2 to 4 s each on 4 vCPUs (AMD EPYC), summing to 2.7 min.", "Its runs, timed or not, include those on the perfect crystal, and any on an element, but not those behind its hull of competing phases."]}}